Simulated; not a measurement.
{"property": "how strain changes a hop's barrier", "host": "fluorite-type CaF2", "formula": "CaF2", "defect": "Li on a site of Ca paired with a vacancy of Ca", "symbol": "Li_Ca–v_Ca", "method": "Plane-wave PAW DFT, in a supercell of 120 sites with one k-point away from Γ, Gaussian smearing of 0.01 eV and no symmetry, at 0 K and without vibrations, dispersion or spin–orbit coupling. The starts are the lowest form and the highest saddle of the lowest path for long-range travel that a search with elastic bands had found in r²SCAN, without strain and with an older build. That path keeps the vacancy within 5.5 Å of the guest. r²SCAN relaxed the atoms to 0.005 eV/Å without strain, and to 0.01 at each strain of the series. The saddle, to twice those forces, came from a minimum-mode search that tested its curvature and order once but not its ends, and was mostly followed by relaxations across that mode and our own Newton steps along it. HSE06 and PBEsol each moved the atoms again, without strain. Each method has its own lattice and elastic constants, and its cutoff's middle is 570 eV in r²SCAN, 510 eV in HSE06 and 510 eV in PBEsol. Each relaxed cell was searched for lower electronic states. A strained one starts from the unstrained structure and magnetic order, so another form may come lower under strain. Dipoles come from the stress less the perfect supercell's, averaged over the defect's own symmetry. Charged formation energies have Kumagai and Oba's correction, with r²SCAN's static permittivity and its slope in the strain. Their dipoles take the band edge's own slope, in place of the program's estimated offset. A barrier is a plain difference of energies.", "known_error": "This kind missed its check against measurements. The main methods missed five measured migration volumes, all small, by 93% of their mean size on average. Only one was in a host with a gap, germanium, where r²SCAN has the right sign but over twice the size. No saddle's anisotropy was checked. A migration volume can depend on the supercell's size, mostly in oxides and Ge. In r²SCAN a larger supercell changed 13 of 77 migration volumes by over 10% and 0.5 Å³, with a median of 19% among those. Ten of them were among the 32 in oxides, and two among the five in Ge.", "definitions": "Strain and stress are positive in tension. The conventional cell's a lies along x and its b in the plane of x and y, and tensors are listed as xx, yy, zz, yz, xz and xy. The elastic dipole is minus the formation energy's slope in the strain, with the atoms' chemical potentials fixed. The relaxation volume is that energy's slope in the pressure, where 1 Å³ is 6.24 meV/GPa. It's the crystal's change of volume at a fixed number of sites. An atom's listed neighbours are only its nearest, and may leave out bonds that are over about a tenth longer. So these volumes and the series leave out the new site that a vacancy's atom may take elsewhere, which its formation volume and enthalpy would include. A charged defect's values depend on where its electrons go, and have the Fermi level tied to the valence band's top unless they name the conduction band. Where a strain splits either edge, dipoles and slopes take its mean. The barrier is the saddle's energy over the lowest form's, which needn't lie beside it, and leaves out the defect's formation. The migration dipole is the saddle's less the mean over the lowest form's orientations, and a positive migration volume means that pressure raises the barrier. Under biaxial strain the crystal is a film on the named plane with a free face, and under uniaxial stress a bar along the named direction with free sides, both by linear elasticity. Slopes are for the printed orientation under each equivalent plane or direction. The series takes at each sign the one that lowers the energy most, as if the defect could turn, and does so for the form and the saddle separately, so it gives the easiest copy of this hop, which needn't be enough for long-range travel. The barrier's slopes hold only while a strain splits the lowest form's orientations by less than kT.", "notes": ["The guest and the vacancy have formal charges of one sign, so the pair may not stay together.", "This charge needn't be the stable one at a given Fermi level.", "The series changes the barrier by more than the margin at which the search met another form. No such rival was strained, so at the larger strains this needn't be the barrier to travel.", "In r²SCAN the correction for the charge's images gives +12 Å³ of the relaxation volume of the lowest form, which is less sure for that.", "In r²SCAN the correction for the charge's images gives +12 Å³ of the relaxation volume of the saddle, which is less sure for that.", "At a biaxial strain of -2% in r²SCAN, the saddle may have changed its form, as an atom moved 0.49 Å."], "host_crystal": {"space_group": "Fm-3m", "a_b_c_Å": {"r²SCAN": [5.438, 5.438, 5.438], "HSE06": [5.468, 5.468, 5.468], "PBEsol": [5.42, 5.42, 5.42]}, "volume_per_atom_Å3": {"r²SCAN": 13.4, "HSE06": 13.62, "PBEsol": 13.27}, "bulk_modulus_GPa": {"r²SCAN": 89, "HSE06": 83, "PBEsol": 86}, "elastic_constants_in_r²SCAN_GPa": {"C11": 172, "C12": 48, "C44": 35}, "band_gap_eV": {"r²SCAN": 8.03, "HSE06": 9.34, "PBEsol": 7.24}, "gap_under_pressure_meV_per_GPa": {"r²SCAN": 67.1, "HSE06": 76.0, "PBEsol": 67.5}}, "lowest_form": {"charge": -3, "net_spin_μB": 0, "structure_in_r²SCAN": {"point_group_within_0.1_Å": "4mm", "in_words": "One Li has 4 F at 2.03 to 2.04 Å, and lies 0.55 Å from a site of Ca, which in the perfect crystal has 8 neighbours at a mean 2.35 Å. A site of Ca, which in the perfect crystal has 8 neighbours at a mean 2.35 Å, is empty, with 8 F at 2.57 to 2.62 Å from its middle.", "nearest_atoms_Å": ["Li -0.01 0.00 -2.45", "F 1.33 1.33 -1.71", "F -1.33 1.33 -1.67", "F -1.32 -1.33 -1.67", "F 1.34 -1.33 -1.71", "F 1.49 1.49 3.91", "F -1.48 -1.49 0.97", "F -1.49 1.50 0.97", "F 1.51 -1.51 3.91", "F 1.51 1.49 0.94", "F -1.49 -1.50 3.96", "F 1.53 -1.51 0.94", "F -1.51 1.50 3.96"]}, "Bader_charges_and_volumes_in_r²SCAN": "Li +0.93 e and 3.8 Å³; the perfect host's Ca +1.69 e and 11.3 Å³; the perfect host's F -0.85 e and 14.4 Å³", "elastic_dipole_eV": {"r²SCAN": [12.3, 12.3, 12.7, 0.0, 0.0, 0.0], "HSE06": [13.3, 13.3, 14.0, 0.0, 0.0, 0.0], "PBEsol": [12.3, 12.3, 12.7, 0.0, 0.0, 0.0]}, "relaxation_volume_Å3": {"r²SCAN": 22.3, "HSE06": 26.0, "PBEsol": 23.0}, "relaxation_volume_with_the_Fermi_level_at_the_conduction_band_Å3": {"r²SCAN": -10.0, "HSE06": -10.5, "PBEsol": -9.4}}, "saddle": {"charge": -3, "net_spin_μB": 0, "structure_in_r²SCAN": {"point_group_within_0.1_Å": "1", "in_words": "One Li has 4 F at 1.90 to 2.04 Å, and lies 0.78 Å from a site of Ca, which in the perfect crystal has 8 neighbours at a mean 2.35 Å. One F has 1 Li at 1.90 Å and 2 Ca at 2.07 to 2.20 Å, and lies 0.75 Å from a site of F, which in the perfect crystal has 4 neighbours at a mean 2.35 Å. One Ca lies between the sites, with 4 F at 2.07 to 2.33 Å. A site of Ca, which in the perfect crystal has 8 neighbours at a mean 2.35 Å, is empty, with 7 F at 2.40 to 2.64 Å and 1 F at 2.85 Å from its middle. A site of Ca, which in the perfect crystal has 8 neighbours at a mean 2.35 Å, is empty, with 7 F at 2.40 to 2.59 Å and 1 F at 2.85 Å from its middle. The host's other largest moves are F by 0.46 Å.", "nearest_atoms_Å": ["Li -2.24 -0.62 -0.83", "F -0.96 0.34 0.19", "Ca 0.91 -0.56 0.11", "F -3.00 0.41 -2.32", "F -3.34 0.57 0.41", "F -2.99 -2.17 0.26", "F 2.77 0.47 0.19", "F -0.20 -2.44 0.18", "Ca -1.69 1.82 1.64", "F 2.50 -2.25 0.14", "F -0.14 0.24 -2.40", "F -0.30 0.51 2.97", "F 2.60 0.52 3.04", "F -0.33 -2.37 3.06", "F 2.61 -2.39 3.05", "F -0.35 3.26 -2.52", "F 2.63 3.23 -2.56", "F 2.64 3.27 0.42", "F -0.38 3.24 0.42", "F 2.68 0.22 -2.56"]}, "Bader_charges_and_volumes_in_r²SCAN": "Li +0.92 e and 3.4 Å³; F -0.84 e and 15.7 Å³; Ca +1.69 e and 13.8 Å³", "elastic_dipole_eV": {"r²SCAN": [23.7, 15.5, 10.6, 3.2, -3.0, -1.4], "HSE06": [24.4, 16.7, 12.2, 3.4, -3.1, -1.4], "PBEsol": [23.2, 15.7, 11.2, 3.0, -2.7, -1.4]}, "relaxation_volume_Å3": {"r²SCAN": 29.7, "HSE06": 34.2, "PBEsol": 31.0}, "relaxation_volume_with_the_Fermi_level_at_the_conduction_band_Å3": {"r²SCAN": -2.6, "HSE06": -2.4, "PBEsol": -1.5}}, "hop": {"largest_moves_between_its_ends": "Ca by (-0.2, 0.4, -2.2) Å and Li by (-1.3, 0.2, 0.3) Å", "barrier_eV": {"r²SCAN": 1.74, "HSE06": 1.62, "PBEsol": 1.63}, "migration_dipole_eV": {"r²SCAN": [11.4, 3.1, -1.8, 3.2, -3.0, -1.4], "HSE06": [11.0, 3.3, -1.3, 3.4, -3.1, -1.4], "PBEsol": [10.9, 3.4, -1.1, 3.0, -2.7, -1.4]}, "migration_volume_Å3": {"r²SCAN": 7.6, "HSE06": 8.3, "PBEsol": 8.1}, "slopes_of_the_barrier": {"meV_per_%_of_biaxial_strain": {"(0 0 1)": {"r²SCAN": -155, "HSE06": -150, "PBEsol": -149}, "(0 1 0)": {"r²SCAN": -78, "HSE06": -80, "PBEsol": -79}, "(1 0 0)": {"r²SCAN": 50, "HSE06": 37, "PBEsol": 38}}, "meV_per_%_of_strain_under_uniaxial_stress": {"[1 1 0]": {"r²SCAN": -20, "HSE06": -17, "PBEsol": -18}, "[1 -1 0]": {"r²SCAN": -62, "HSE06": -60, "PBEsol": -59}, "[1 0 -1]": {"r²SCAN": -65, "HSE06": -66, "PBEsol": -61}, "[0 1 1]": {"r²SCAN": -34, "HSE06": -40, "PBEsol": -35}, "[1 0 1]": {"r²SCAN": 23, "HSE06": 24, "PBEsol": 20}, "[0 1 -1]": {"r²SCAN": 60, "HSE06": 59, "PBEsol": 55}}}, "classical_rates_with_an_assumed_prefactor_of_1e13_per_s": {"at_400_°C": {"log10_of_hops_per_s": {"r²SCAN": 0.0, "HSE06": 0.9, "PBEsol": 0.8}, "factor_at_1_GPa_of_pressure": {"r²SCAN": 0.44, "HSE06": 0.41, "PBEsol": 0.42}, "range_of_the_methods_in_decades": 0.9}}}, "agreement_of_the_methods": "Each of the defect's volumes and slopes has 3 methods. Of the 14 that aren't close to zero, they agree on every sign, and their range is a median 12% of the largest size.", "series_in_r²SCAN": {"hydrostatic_pressure": {"volume_change_%": [-1.5, 0.0, 1.5], "pressure_GPa": [1.39, 0.0, -1.29], "lowest_form": {"mean_distance_from_Li_to_its_4_nearest_F_Å": [2.039, 2.032, 2.026], "mean_distance_from_an_empty_site_of_Ca_to_its_neighbours_Å": [2.562, 2.592, 2.621]}, "saddle": {"mean_distance_from_Li_to_its_4_nearest_F_Å": [1.999, 1.984, 1.98], "mean_distance_from_an_empty_site_of_Ca_to_its_neighbours_less_any_that_has_left_its_site_Å": [2.534, 2.556, 2.579]}, "barrier_eV": [1.802, 1.739, 1.675]}, "biaxial_strain_on_(0 0 1)_unless_another_is_named": {"strain_%": [-2.0, -1.0, 0.0, 1.0, 2.0], "stress_GPa": [-4.1, -1.99, 0.0, 1.87, 3.64], "volume_change_per_unit_strain": 1.44, "lowest_form": {"plane": ["(0 0 1)", "(0 0 1)", null, "(0 1 0)", "(0 1 0)"], "mean_distance_from_Li_to_its_4_nearest_F_Å": [2.032, 2.033, 2.032, 2.023, 2.014], "mean_distance_from_an_empty_site_of_Ca_to_its_neighbours_Å": [2.536, 2.564, 2.592, 2.62, 2.649]}, "saddle": {"plane": ["(1 0 0)", "(1 0 0)", null, "(0 0 1)", "(0 0 1)"], "mean_distance_from_Li_to_its_4_nearest_F_Å": [2.2, 1.988, 1.984, 1.975, 1.971], "mean_distance_from_an_empty_site_of_Ca_to_its_neighbours_less_any_that_has_left_its_site_Å": [2.52, 2.534, 2.556, 2.577, 2.598]}, "barrier_eV": [1.596, 1.685, 1.739, 1.59, 1.447]}, "uniaxial_stress_along_[1 1 0]_unless_another_is_named": {"strain_%": [-1.0, 0.0, 1.0], "stress_GPa": [-1.04, 0.0, 1.02], "volume_change_per_unit_strain": 0.38, "lowest_form": {"direction": ["[1 1 0]", null, "[1 0 -1]"], "mean_distance_from_Li_to_its_4_nearest_F_Å": [2.033, 2.032, 2.031], "mean_distance_from_an_empty_site_of_Ca_to_its_neighbours_Å": [2.585, 2.592, 2.6]}, "saddle": {"direction": ["[0 1 -1]", null, "[1 0 -1]"], "mean_distance_from_Li_to_its_4_nearest_F_Å": [1.979, 1.984, 1.975], "mean_distance_from_an_empty_site_of_Ca_to_its_neighbours_less_any_that_has_left_its_site_Å": [2.55, 2.556, 2.562]}, "barrier_eV": [1.679, 1.739, 1.679]}}, "run_times": ["r²SCAN relaxation and search for lower states of the perfect supercell, in the DFT code (120 atoms): 142 s on 8 vCPUs (AMD EPYC).", "r²SCAN relaxation and search for lower states, in the DFT code (119 atoms): 145 s on 8 vCPUs (AMD EPYC 9755).", "r²SCAN relaxations and searches for lower states under strain of the perfect supercell, in the DFT code, 7 runs (120 atoms): 169 to 493 s each on 8 vCPUs (AMD EPYC, Intel Xeon).", "r²SCAN relaxations and searches for lower states under strain, in the DFT code (119 atoms): 889 s on 8 vCPUs (AMD EPYC 9755).", "r²SCAN saddle search and search for lower states, in the DFT code (119 atoms): 728 s on 8 vCPUs (AMD EPYC 9755).", "r²SCAN saddle searches and searches for lower states under strain, in the DFT code (119 atoms): 1,781 s on 8 vCPUs (AMD EPYC 9755).", "HSE06 relaxation and search for lower states of the perfect supercell, in the DFT code (120 atoms): 22 s on one H200.", "HSE06 relaxation and search for lower states, in the DFT code (119 atoms): 23 s on one H100.", "HSE06 saddle search and search for lower states, in the DFT code (119 atoms): 23 s on one H100.", "PBEsol relaxation and search for lower states of the perfect supercell, in the DFT code (120 atoms): 75 s on 8 vCPUs (AMD EPYC).", "PBEsol relaxation and search for lower states, in the DFT code (119 atoms): 90 s on 8 vCPUs (AMD EPYC 9755).", "PBEsol saddle search and search for lower states, in the DFT code (119 atoms): 85 s on 8 vCPUs (AMD EPYC 9755)."]}